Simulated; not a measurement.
{"formula": "BaY2CrN4", "space_group": "Cmcm", "property": "altermagnetism and spin splitting", "method": {"name": "r²SCAN", "program": "dft", "known_error": "Its classing of a given order agreed with a second analysis for all 137 antiferromagnets in our tests, so it is as sure as the calculated order and structure."}, "notes": ["The remaining notes are on the crystal's structure and ground state.", "r²SCAN can give a metal moments that are too large, or that the real one lacks, and can choose the wrong order."], "caution": "The crystal's structure or ground state is in some doubt; see the notes after the results.", "values": {"is_altermagnet": false, "largest_spin_moment_within_a_sphere_μB": 1.4}, "structure": {"cell": {"a": 3.456, "b": 12.15, "c": 11.724}, "sites": [["Ba", "4c", 0, 0.0896, 0.25], ["Y", "8f", 0, 0.3695, 0.0414], ["Cr", "4c", 0, 0.8217, 0.25], ["N", "4a", 0, 0, 0], ["N", "4c", 0, 0.3954, 0.25], ["N", "8f", 0, 0.256, 0.62]], "relaxed_in": "r²SCAN", "starting_structure": "a calculated one from the Alexandria database"}, "ground_state": {"method": "r²SCAN", "program": "dft", "energy_above_hull_meV_per_atom": 94, "magnetic_order": "antiferromagnetic"}, "notes_on_the_results": {"notes": ["In the calculated order, spins are parallel out to 3.46 Å, and opposed in all of the Cr–Cr pairs at 6.32 Å and in none at 6.35 Å. The real crystal's pattern can be another.", "It isn't an altermagnet, since a translation takes one spin's atoms to the other's, which makes the two spins' bands the same at every k-point. None of the orders that were searched is one.", "The remaining notes are on the crystal's structure and ground state.", "The ground state's bands, in r²SCAN, touch or overlap only slightly, and that functional can close a real gap."]}}